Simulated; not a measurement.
{"step": "SiHN(CH3)2* → SiN(CH3)2* + H*", "face": "NbSi₂(10-12)", "about": "Part of a network of reactions for the thermal atomic layer deposition of NbSi2 on itself. The slab was cut from the crystal at rev-vdW-DF2's lattice (a = 4.810, c = 6.607 Å), and is 7.6 Å thick, with its lowest 52% of atoms held and Si outermost. In rev-vdW-DF2 it had the lowest surface energy, by only 1 to 3%, of 24 endings of 6 low-index faces that aren't polar, each in its smallest cell, at chemical potentials midway between those of the film's equilibria with its two neighbouring solids. In rev-vdW-DF2's tests of this slab with Cl, CO and an adatom, a finer k-mesh than the energies' moved an energy of adsorption by up to 0.006 eV (0.5%), a wider cell (where the site was the same) by 0.01 eV (1.0%), and more held layers by 0.03 eV (2.5%), where the percentages are of those energies' mean size.", "method": "Plane-wave PAW DFT in our DFT code. rev-vdW-DF2 made the structures and vibrations, from starts that learned potentials proposed, and r²SCAN+rVV10, optB88-vdW and RPBE are single points on those structures. optB88-vdW is close kin to rev-vdW-DF2, so their agreement shows little, and RPBE has no dispersion, so it binds large fragments too weakly. A star marks what is adsorbed. Each fragment is alone in its cell on a clean face, where a film that grows is crowded and rough. Energies are electronic, with no zero-point energy unless they say so. The slab is Nb27Si60, with its lowest 45 atoms held, in a cell of 1.53 nm² by 25 Å, with a dipole correction. Its k-mesh is 2×2 shifted for structures and 3×3 shifted for energies, which are extrapolated from a Gaussian smearing of 0.2 eV. Each energy had a search for lower electronic states. rev-vdW-DF2's also tested for a magnet, and the other methods have spin only where it found one. Wavenumbers are with the slab held still, so by the reduced mass the stretch of a bond to one of its atoms is too low, by up to about half where that atom is much the lighter. Reactants and products are each at their lowest found, and apart, from runs that aren't among those timed here. Atoms count as bonded within 1.22 times the sum of their covalent radii plus 0.1 Å, and hollows of different stacking aren't told apart.", "search": "The learned potential PET-MAD began 18 scans and 40 guesses with the bonds half made, and refined the lowest, which it also tried at 24 other places. Another learned potential climbed from 32 copies of the lowest tops. DFT tried 3 of the lowest paths, and a lower one may exist. Moves between sites and conformers are taken to be faster than the step. One calculator jumped between all these structures, which is the likely cause of any warning on its trajectory's energy.", "known_errors": ["Against 15 barriers of small molecules on Ru, Rh, Ir and NiAl, derived from measurements (three are those of functionals that match molecular beams, one of them RPBE), the mean absolute error was 0.41 eV (46% of the mean size) in rev-vdW-DF2, 0.50 (55%) in r²SCAN+rVV10, 0.35 (39%) in optB88-vdW and 0.16 (18%) in RPBE. On average rev-vdW-DF2 put the 7 from the gas 0.56 eV (77%) too low, the 5 splittings on the surface 0.29 eV (31%) too low and the 3 recombinations 0.28 eV (22%) too high. In rev-vdW-DF2, 29 differences between them of over 0.2 eV (0.87 on average) were 58% off, and 86% had the right sign. So rev-vdW-DF2 missed our pass mark (0.2 eV and 25%, with differences under 50% off and 85% right in sign). RPBE met it. Trends between faces are barely tested. No measured case had a halogen, a precursor or a large ligand, or was on Mo or a silicide.", "A random 162 steps were searched again on PET-MAD alone, about three times as hard and from another seed. In rev-vdW-DF2 its top was over 0.1 eV lower (about 14% of a typical barrier) in 24, and that much higher in 11. Only 10 of the lower ones were converged saddles that lead to the products, and those were at most 0.5 eV lower.", "As a test of the program alone, VASP made r²SCAN+rVV10 single points on the same structures for 1099 steps of smaller fragments without spin. Its barriers differed from our DFT code's by a mean 0.004 eV (0.6% of their mean size), and by at most 0.03."], "outcome": "The top is a saddle that was converged on DFT's forces, with a negative curvature along its mode. DFT relaxations from its two sides gave the structures before and after it. Those could stop at 0.05 eV/Å, so either may be a shelf and no true minimum.", "top_above_the_reactants_eV": {"rev-vdW-DF2": 0.14, "r²SCAN+rVV10": 0.13, "optB88-vdW": 0.16, "RPBE": -0.07, "range": "0.23 eV, 184% of their mean size (0.03 eV without RPBE)"}, "reaction_energy_eV": {"rev-vdW-DF2": -0.25, "r²SCAN+rVV10": -0.3, "optB88-vdW": -0.23, "RPBE": -0.58, "range": "0.35 eV, 103% of their mean size (0.07 eV without RPBE)", "signs": "agree"}, "rates": {"about": "By transition-state theory, at kT/h over the highest in free energy of the top and the two sides, with no tunnelling, diffusion or count of equivalent paths. Where two fragments meet, a constant is per site, and is to be multiplied by both coverages. The adsorbate's atoms vibrate harmonically on a rigid slab, with imaginary modes and those under 50 cm⁻¹ raised to that, which understates the entropy of what is loosely bound.", "°C": [200, 300, 400], "forward": "In every method its free energy only falls, so it's at the theory's ceiling of kT/h, about 1e13 per s.", "backward": {"rev-vdW-DF2_zero_point_change_to_the_top_eV": -0.05, "rev-vdW-DF2_prefactor_over_the_top_at_300_°C_per_s": "3.4e+12", "log10_rate_constant_per_s": {"rev-vdW-DF2": [8.4, 9.0, 9.5], "r²SCAN+rVV10": [7.9, 8.6, 9.1], "optB88-vdW": [8.6, 9.2, 9.6], "RPBE": [4.9, 6.1, 7.0], "range": [3.7, 3.1, 2.6], "range_without_RPBE": [0.7, 0.6, 0.5]}}}, "in_rev-vdW-DF2": {"apart": {"SiHN(CH3)2*": "N to 1 Si; Si to 2 Nb and 1 Si", "SiN(CH3)2*": "Si to 2 Nb and 2 Si", "H*": "H to 1 Nb and 1 Si"}, "along_the_path": {"before": {"eV_against_the_top_on_the_structures_mesh": -0.03, "parting_Si10–H11_Å": 1.71, "bonded": "Si to 2 Nb and 3 Si; H to 1 Nb"}, "top": {"eV_against_the_top_on_the_structures_mesh": 0.0, "parting_Si10–H11_Å": 1.95, "bonded": "Si to 2 Nb and 3 Si; H to 1 Nb"}, "after": {"eV_against_the_top_on_the_structures_mesh": -0.11, "parting_Si10–H11_Å": 2.65, "bonded": "Si to 2 Nb and 2 Si; H to 1 Nb and 1 Si"}}, "at_the_top": {"bonds_to_the_slab_Å": {"Si10–Nb(s)": [2.54, 2.57], "Si10–Si(s)": [2.68, 2.7, 2.84], "H11–Nb(s)": [1.92]}, "own_bonds_Å": {"C1–N5": 1.46, "N5–C6": 1.46, "N5–Si10": 1.71}, "bader_charge_e": -0.27, "bader_charges_e": {"C1": 0.34, "N5": -1.45, "C6": 0.34, "Si10": 0.84}, "work_function_eV": {"clean": 4.98, "with_it": 4.43}, "d_band_centre_of_the_bonded_atoms_when_clean_eV": 0.6, "largest_move_of_a_slab_atom_Å": 0.15, "wavenumbers_cm-1": "290i 50 65 83 122 165 188 192 215 276 350 389 679 736 976 1046 1073 1120 1152 1268 1348 1394 1415 1417 1429 1440 1463 2893 2898 2940 2948 2991 3015", "structure_Å": "C1 0.00 0.00 3.02; H2 0.79 -0.49 2.44; H3 -0.37 -0.72 3.78; H4 0.44 0.87 3.55; N5 -1.09 0.43 2.16; C6 -2.16 1.12 2.86; H7 -1.77 2.02 3.37; H8 -2.62 0.47 3.62; H9 -2.95 1.44 2.16; Si10 -1.06 0.19 0.46; H11 -0.40 -1.64 0.54; Nb(s) -2.70 0.00 -1.51; Nb(s) 0.35 -1.15 -1.15; Si(s) -1.81 2.51 -0.66; Si(s) 1.22 1.31 -0.44; Si(s) -2.16 -2.31 -0.34"}}, "notes": ["In RPBE the top lies below the reactants or the products, so the barrier is only the rise to the higher of those."], "run_times": ["a search for a fragment's poses with the learned potential PET-MAD (98 atoms): 764 s on 16 vCPUs (AMD EPYC).", "a search for a step's saddles with the learned potential PET-MAD (98 atoms): 710 s on 16 vCPUs (AMD EPYC).", "rev-vdW-DF2 search for a saddle and its ends in our DFT code, with the learned potential PET-MAD choosing the steps (98 atoms): 668 s on 16 vCPUs (AMD EPYC).", "rev-vdW-DF2 relaxation of a slab in our DFT code (87 atoms): 33 s on 16 vCPUs (AMD EPYC).", "rev-vdW-DF2 single point on a slab in our DFT code, with a search for lower electronic states, 3 runs (87 to 98 atoms): 16 to 252 s each on 16 vCPUs (AMD EPYC).", "r²SCAN+rVV10 single point on a slab in our DFT code, with a search for lower electronic states, 2 runs (87 to 98 atoms): 89 to 155 s each on 16 vCPUs (AMD EPYC).", "optB88-vdW single point on a slab in our DFT code, with a search for lower electronic states, 2 runs (87 to 98 atoms): 48 s each on 16 vCPUs (AMD EPYC).", "RPBE single point on a slab in our DFT code, with a search for lower electronic states, 2 runs (87 to 98 atoms): 24 to 63 s each on 16 vCPUs (AMD EPYC, Intel Xeon).", "searches for saddles and their ends with a learned potential, and not DFT (98 atoms): 10 s on one shared H100.", "rev-vdW-DF2 force constants of an adsorbate by finite differences in our DFT code, 2 runs (98 atoms): 833 to 965 s each on 16 vCPUs (AMD EPYC, Intel Xeon)."]}